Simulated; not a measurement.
{"film": "phosphosilicate glass with one P to eight Si", "gas": "CO₂", "method": "Plane-wave PAW DFT in VASP 6.6.1, at Γ, in fixed periodic cells with one neutral molecule or atom of the gas. The learned potential PET-MAD-S 1.6, with D3, proposed the sites and paths, and chose the optimiser's steps. Any structure here was then relaxed on r²SCAN+rVV10's own forces, with a cutoff of 400 eV and VASP's standard PAW datasets for most non-metals. Those settings also gave the vibrations, and leave multiple bonds such as N₂'s about 1% too long. Energies are single points at those structures, with more accurate datasets and a cutoff of 600 eV, in r²SCAN+rVV10, rev-vdW-DF2, PBE0-D3(BJ) and r²SCAN. The last lacks long-range dispersion, and any of them may prefer another site or path than the first's. Spin is assumed to be absent. Energies have no zero-point or thermal term, unless they say so.", "cells": "The film is modelled by 5 periodic cells, with no surface, which were chosen from 12 for a low energy and a wide gap. Each was built from chosen groups, with no dangling bond, by Wooten, Winer and Weaire's bond switching on our own rough springs, at a chosen 2.2 g/cm³, so its chemistry is assumed, and a deposited film has more defects. The learned potential PET-MAD-S 1.6 then relaxed each, with or without a brief anneal, and kept whichever of 50 or more local disturbances lowered it, and r²SCAN+rVV10 relaxed it to zero stress. This case tried 5 of them, with their atoms relaxed again in VASP.", "check_against_measurements": "This case has no verdict of its own. r²SCAN+rVV10's medians, with zero-point energy, were compared with measurements by marks that were set beforehand. For He, Ne, H₂, O₂, Ar and N₂ in plain, melt-quenched amorphous SiO₂ they're 0.07 eV from silica glass's heats of solution on average, and five bind too strongly. That passes the mark of 0.1 eV, but is 64% of their mean size, so it shows little more than that they're small. SiO₂ of ordinary density that was built by bond switching does the same.", "known_errors": "These are in r²SCAN+rVV10, with percentages of the values' mean size. A case's cells scatter by 0.12 eV (33%) on average, as a standard deviation, so a median of five is itself rough. In cells of 22 films, nearly all of light elements, eight k-points, relaxing at the final settings, or single points in a second code (our DFT code) each moved the value by at most 0.006 eV (under 2%) on average, as did eight copies of the cell with one molecule, in the learned potential. A harder search from another seed found a site more than 0.05 eV lower in 1 of 30 cells, by 0.38 eV (57% of that one).", "film_alone": {"atoms_in_a_cell": {"Si": 32, "P": 4, "O": 74}, "density_g_per_cm3": 2.31, "median_gap_at_Γ_eV": {"r²SCAN+rVV10": 5.77, "rev-vdW-DF2": 5.05, "PBE0-D3(BJ)": 7.79, "r²SCAN": 5.9}}, "definitions": "A cell's energy of solution is that of moving one molecule or atom from the vacuum to the lowest site found in that cell, and is negative where it binds. The gas has to stay whole, with no new covalent bond, though it may bind to a metal's ion, and H₂O, NH₃, HF and H₂ to any cation. The potential relaxed it from dozens of starts in each cell, and r²SCAN+rVV10 from the lowest few of those. A real film also has rare sites that cells so small lack, which could hold the first of a gas more tightly. The gas's vibrations are harmonic, with the film held. One whose force constant is negative or under 0.05 eV/Å² is listed as soft, and is raised to that wherever it's used. The film's strain energy is that of its atoms as they stand, with the gas taken away, minus the relaxed film's. Two of the film's atoms count as bonded up to 0.33 Å beyond their covalent radii's sum, but not a metal to a metal, Si or Ge, nor two cations that only share an edge. A bond is listed as broken or made only if their distance also changes by more than 0.5 Å.", "cells_with_a_value": 5, "free_gas_in_r²SCAN+rVV10": {"bonds_Å": [1.168, 1.168], "wavenumbers_per_cm": [650, 650, 1350, 2420]}, "median_energy_of_solution_eV": {"r²SCAN+rVV10": -0.49, "rev-vdW-DF2": -0.36, "PBE0-D3(BJ)": -0.4, "r²SCAN": -0.18}, "methods_with_dispersion_agree": {"on_the_sign": true, "spread_eV": 0.13, "as_a_percent_of_r²SCAN+rVV10's": 27}, "r²SCAN+rVV10's_median_with_the_gas's_zero-point_energy_eV": -0.47, "by_cell": {"cell 1": {"energy_above_the_free_gas_eV": {"r²SCAN+rVV10": -0.46, "rev-vdW-DF2": -0.36, "PBE0-D3(BJ)": -0.38, "r²SCAN": -0.14}, "r²SCAN+rVV10": {"zero-point_energy_above_the_free_gas's_eV": 0.02, "gas's_wavenumbers_per_cm": [40, 80, 80, 100, 110, 630, 640, 1350, 2410], "gas's_bonds_Å": [1.167, 1.171], "nearest_contacts_Å": "C···O 2.83, O···O 2.95, O···O 3.04, O···O 3.04, C···O 3.14, O···O 3.14", "gas's_Bader_charge": -0.03, "from_its_centre_to_the_untouched_film's_nearest_atom_Å": 2.86, "film's_largest_move_Å": "O 0.12", "film's_strain_energy_eV": 0.02, "film's_bonds_changed": "none", "gas's_atoms_from_its_centre_Å": "C 0.00 0.00 0.00; O 0.91 -0.11 0.72; O -0.91 0.11 -0.73", "film's_atoms_within_4_Å_of_that_centre": "O -0.06 2.79 0.50; O 1.74 -1.09 -2.37; O -2.09 -2.12 1.49; O 0.44 -2.57 2.28; O -0.51 -3.56 -0.04; Si -0.86 -3.19 1.50; Si -0.67 3.51 -0.83; O 3.60 -0.45 -0.65; O 0.20 3.04 -2.07; O -0.40 -0.47 -3.67; O -0.40 2.21 3.03; Si 1.20 -0.22 -3.64; O -2.15 3.00 -1.11; Si 3.13 -1.58 -1.71; Si -0.29 3.41 1.97"}}, "cell 2": {"energy_above_the_free_gas_eV": {"r²SCAN+rVV10": -0.49, "rev-vdW-DF2": -0.41, "PBE0-D3(BJ)": -0.43, "r²SCAN": -0.18}, "r²SCAN+rVV10": {"zero-point_energy_above_the_free_gas's_eV": 0.02, "gas's_wavenumbers_per_cm": [30, 50, 70, 110, 130, 640, 640, 1350, 2410], "gas's_bonds_Å": [1.168, 1.17], "nearest_contacts_Å": "C···O 2.82, O···O 2.96, C···O 3.02, O···O 3.11, O···O 3.14, O···O 3.17", "gas's_Bader_charge": -0.01, "from_its_centre_to_the_untouched_film's_nearest_atom_Å": 2.78, "film's_largest_move_Å": "O 0.06", "film's_strain_energy_eV": 0.01, "film's_bonds_changed": "none", "gas's_atoms_from_its_centre_Å": "C 0.00 0.00 0.00; O 1.10 0.34 0.20; O -1.10 -0.34 -0.20", "film's_atoms_within_4_Å_of_that_centre": "O -0.13 -0.76 2.71; O 0.19 1.89 -2.35; O -0.38 -2.86 1.48; O -1.22 2.50 1.88; O 2.41 -1.95 -1.67; O -2.23 0.92 -2.63; O 0.86 1.58 3.18; P -0.54 -2.25 2.92; P 1.73 1.97 -2.70; Si 0.95 0.05 3.65; O 2.37 2.69 -1.46; O 2.36 0.70 -3.02; Si -1.13 1.85 -3.33"}}, "cell 3": {"energy_above_the_free_gas_eV": {"r²SCAN+rVV10": -0.54, "rev-vdW-DF2": -0.46, "PBE0-D3(BJ)": -0.46, "r²SCAN": -0.21}, "r²SCAN+rVV10": {"zero-point_energy_above_the_free_gas's_eV": 0.02, "gas's_wavenumbers_per_cm": [40, 60, 70, 90, 100, 640, 640, 1350, 2400], "gas's_bonds_Å": [1.168, 1.17], "nearest_contacts_Å": "C···O 2.97, O···O 3.00, O···O 3.06, O···O 3.07, O···O 3.15, O···O 3.22", "gas's_Bader_charge": -0.01, "from_its_centre_to_the_untouched_film's_nearest_atom_Å": 2.98, "film's_largest_move_Å": "O 0.09", "film's_strain_energy_eV": 0.02, "film's_bonds_changed": "none", "gas's_atoms_from_its_centre_Å": "C 0.00 0.00 0.00; O -1.03 -0.28 0.47; O 1.03 0.28 -0.47", "film's_atoms_within_4_Å_of_that_centre": "O -0.76 2.86 -0.35; O -1.17 1.67 -2.57; O 1.01 1.96 2.45; O -1.01 -3.09 -0.95; O 1.43 -0.47 3.18; O 0.33 -3.39 1.08; O -0.24 -0.66 -3.54; O 1.39 -3.20 -1.09; Si -0.69 3.10 -1.95; Si 2.18 0.95 2.94; O -2.97 2.21 1.11; Si -1.86 3.36 0.77; O 3.07 -1.48 -1.94; P 0.21 -3.90 -0.39; O 3.37 0.95 1.84; O -1.22 -0.45 3.74"}}, "cell 4": {"energy_above_the_free_gas_eV": {"r²SCAN+rVV10": -0.55, "rev-vdW-DF2": -0.34, "PBE0-D3(BJ)": -0.4, "r²SCAN": -0.18}, "r²SCAN+rVV10": {"zero-point_energy_above_the_free_gas's_eV": 0.04, "gas's_wavenumbers_per_cm": [60, 110, 130, 150, 190, 620, 630, 1360, 2420], "gas's_bonds_Å": [1.167, 1.168], "nearest_contacts_Å": "C···O 2.68, O···O 2.90, C···O 2.92, O···O 2.93, C···O 2.94, O···O 2.94", "gas's_Bader_charge": -0.02, "from_its_centre_to_the_untouched_film's_nearest_atom_Å": 2.64, "film's_largest_move_Å": "O 0.12", "film's_strain_energy_eV": 0.03, "film's_bonds_changed": "none", "gas's_atoms_from_its_centre_Å": "C -0.01 0.01 0.01; O -0.28 -0.75 0.85; O 0.28 0.74 -0.86", "film's_atoms_within_4_Å_of_that_centre": "O -2.20 1.56 0.11; O 2.88 0.01 0.44; O -0.05 2.17 2.00; O 0.74 -2.52 -1.43; O -3.18 -0.83 0.26; O 2.48 -0.70 -2.09; O 1.88 0.72 2.76; P 0.49 1.38 3.10; Si -2.03 2.84 -0.89; Si 3.05 1.05 1.65; O -0.43 0.25 3.60; Si -3.58 0.73 0.14; Si 3.56 -0.46 -0.94; Si 0.26 -3.70 -0.45; Si 1.77 -2.08 -2.57; O 0.91 -3.51 1.03; O -0.88 0.04 -3.68; O -1.35 -3.55 -0.33; O -1.91 2.27 -2.41; O -0.79 3.80 -0.57; O 2.93 2.52 1.01"}}, "cell 5": {"energy_above_the_free_gas_eV": {"r²SCAN+rVV10": -0.42, "rev-vdW-DF2": -0.32, "PBE0-D3(BJ)": -0.31, "r²SCAN": -0.1}, "r²SCAN+rVV10": {"zero-point_energy_above_the_free_gas's_eV": 0.03, "gas's_wavenumbers_per_cm": [50, 60, 80, 120, 150, 640, 640, 1350, 2410], "gas's_bonds_Å": [1.169, 1.169], "nearest_contacts_Å": "C···O 2.86, C···O 2.88, O···O 2.90, C···O 2.91, O···O 2.92, C···O 3.01", "gas's_Bader_charge": -0.02, "from_its_centre_to_the_untouched_film's_nearest_atom_Å": 2.7, "film's_largest_move_Å": "O 1.91", "film's_strain_energy_eV": 0.03, "film's_bonds_changed": {"broken": {"Si–O": 1}, "made": {"Si–O": 1}}, "gas's_atoms_from_its_centre_Å": "C 0.00 0.00 0.00; O 1.05 -0.25 -0.46; O -1.05 0.25 0.46", "film's_atoms_within_4_Å_of_that_centre": "O -0.38 -2.53 1.29; O -0.86 1.69 -2.17; O 0.67 -0.89 2.69; O -1.29 -2.53 -1.01; P -0.45 -1.98 2.75; O 1.79 1.72 -2.48; O 2.15 2.81 0.60; O -2.64 2.54 -0.34; Si -1.30 -3.44 0.31; Si 0.35 1.86 -3.23; Si -2.41 2.16 -1.90; O 3.62 0.69 1.22; Si -1.69 -2.49 -2.58; O -1.74 -1.53 3.24"}}}, "run_times": ["r²SCAN+rVV10 relaxation and vibrations of the free gas, in VASP (3 atoms): 608 s on 16 vCPUs (Intel Xeon).", "single points in r²SCAN+rVV10, then rev-vdW-DF2, then r²SCAN, then PBE0-D3(BJ), in VASP, 16 runs (3 to 113 atoms): 222 to 2,127 s each on 16 vCPUs (AMD EPYC, Intel Xeon).", "r²SCAN+rVV10 relaxation of the film alone, in VASP, 11 runs (110 atoms): 235 to 768 s each on 16 vCPUs (AMD EPYC, Intel Xeon).", "the search for sites and paths with the learned potential PET-MAD-S 1.6, 5 runs (113 atoms): 3,435 to 5,910 s each on 16 vCPUs (AMD EPYC, Intel Xeon).", "r²SCAN+rVV10 relaxation of the gas at a site, in VASP, 14 runs (113 atoms): 206 to 791 s each on 16 vCPUs (AMD EPYC, Intel Xeon).", "r²SCAN+rVV10 search for the saddle at a top, in VASP, 27 runs (113 atoms): 350 to 3,159 s each on 16 vCPUs (AMD EPYC, Intel Xeon).", "r²SCAN+rVV10 relaxations from both sides of the highest top, in VASP, 7 runs (113 atoms): 1,370 to 2,516 s each on 16 vCPUs (AMD EPYC, Intel Xeon).", "single points in r²SCAN+rVV10, in VASP, 10 runs (110 atoms): 213 to 765 s each on 16 vCPUs (AMD EPYC, Intel Xeon).", "r²SCAN+rVV10 vibrations of the gas in the held film, in VASP, 10 runs (113 atoms): 818 to 1,506 s each on 16 vCPUs (AMD EPYC, Intel Xeon)."]}